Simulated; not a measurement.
{"series": "Light impurities in Ni, at vacancies", "what_changes": "the guest", "about": "These values are gathered from the members' own records, and the series may have further members that aren't given here. A pair of members is compared in the methods that have both. The methods disagree on it if two put it in opposite orders, each by more than any stated margin, and it's otherwise too close to tell if one is within that margin. Signs are counted likewise. A percentage is null where the mean size is within the margin. Agreement between methods doesn't show that they're right.", "quantities": [{"quantity": "the static solution energy from the guest's element, with the removed atom going to its own pure element, in eV", "methods_and_checks": [{"for": ["H"], "about": "Calculated in VASP, in an ideal crystal, at RPBE's structures, which began from learned potentials' searches. The other methods are single points. A check against measurements of hydrogen in metals met our marks for the heats of solution, solubilities and vacancies' binding or dissociation energies."}, {"for": ["He"], "about": "Calculated in VASP, in an ideal crystal, at RPBE's structures, which began from learned potentials' searches. The other methods are single points. A check against measurements of helium in metals had too few cases for a verdict."}, {"for": ["B", "C", "N", "O"], "about": "Calculated in VASP, in an ideal crystal, at RPBE's structures, which began from learned potentials' searches. The other methods are single points. A check against measurements of B, C, N or O in metals missed our marks for the heats of solution."}, {"for": ["F", "P", "S", "Cl", "Ar", "Br", "I"], "about": "Calculated in VASP, in an ideal crystal, at RPBE's structures, which began from learned potentials' searches. The other methods are single points. We found no sound measurement for this sort of guest and host, so these values are unchecked."}], "members": [{"member": "H", "note": "The guest's element is taken as H₂ gas.", "RPBE": 1.36, "r²SCAN": 1.42, "PBEsol": 1.23}, {"member": "He", "note": "The guest's element is taken as He gas.", "RPBE": 3.29, "r²SCAN": 3.48, "PBEsol": 3.47}, {"member": "B", "note": "The guest's element is taken as α-rhombohedral B.", "RPBE": 0.78, "r²SCAN": 0.98, "PBEsol": 0.57}, {"member": "C", "note": "The guest's element is taken as diamond, which is not its standard state.", "RPBE": 1.86, "r²SCAN": 2.44, "PBEsol": 2.06}, {"member": "N", "note": "The guest's element is taken as N₂ gas.", "RPBE": 2.08, "r²SCAN": 2.16, "PBEsol": 1.64}, {"member": "O", "note": "The guest's element is taken as O₂ gas.", "RPBE": 1.02, "r²SCAN": 0.68, "PBEsol": 0.77}, {"member": "F", "note": "The guest's element is taken as F₂ gas.", "RPBE": 0.6, "r²SCAN": 0.24, "PBEsol": 0.67}, {"member": "P", "note": "The guest's element is taken as P₂ gas, which is not its standard state.", "RPBE": -1.5, "r²SCAN": -1.66, "PBEsol": -2.51}, {"member": "S", "note": "The guest's element is taken as S₂ gas, which is not its standard state.", "RPBE": 0.16, "r²SCAN": 0.0, "PBEsol": -0.69}, {"member": "Cl", "note": "The guest's element is taken as Cl₂ gas.", "RPBE": 2.53, "r²SCAN": 2.39, "PBEsol": 2.06}, {"member": "Ar", "note": "The guest's element is taken as Ar gas. Its own record lists a doubt.", "RPBE": 7.23, "r²SCAN": 7.48, "PBEsol": 7.02}, {"member": "Br", "note": "The guest's element is taken as Br₂ gas, which is not its standard state. Its own record lists a doubt.", "RPBE": 2.75, "r²SCAN": 2.79, "PBEsol": 2.14}, {"member": "I", "note": "The guest's element is taken as I₂ gas, which is not its standard state. In the lowest interstitial at least one of the host's atoms has left its own site, which may take a high barrier. The values assume that such an atom stays near, though it may go off altogether and leave the guest with a vacancy. By the quicker settings, the guest in the undisturbed crystal lies about 0.8 eV higher, and would have a higher solution energy, a stronger binding to vacancies and perhaps a lower barrier, by up to that much. Its own record lists a doubt.", "RPBE": 2.72, "r²SCAN": 3.01, "PBEsol": 1.93}], "agreement": {"margin": 0.03, "all methods": {"on_each_member's_sign": {"agree": 12, "disagree": 1}, "on_each_pair's_order": {"agree": 71, "disagree": 7}}, "r²SCAN against RPBE": {"on_each_member's_sign": {"agree": 12, "disagree": 0, "too_close_to_tell": 1}, "on_each_pair's_order": {"agree": 74, "disagree": 3, "too_close_to_tell": 1}, "mean_difference": 0.0408, "mean_absolute_difference_as_percent_of_the_mean_size": 10.2, "mean_absolute_difference_in_changes_between_members_as_percent_of_their_mean_size": 14.2}, "PBEsol against RPBE": {"on_each_member's_sign": {"agree": 12, "disagree": 1}, "on_each_pair's_order": {"agree": 72, "disagree": 4, "too_close_to_tell": 2}, "mean_difference": -0.348, "mean_absolute_difference_as_percent_of_the_mean_size": 19.4, "mean_absolute_difference_in_changes_between_members_as_percent_of_their_mean_size": 20.9}}}, {"quantity": "the static binding energy of an interstitial guest to the vacancy, positive where they attract, in eV", "methods_and_checks": [{"for": ["H"], "about": "Calculated in VASP, in an ideal crystal, at RPBE's structures, which began from learned potentials' searches. The other methods are single points. A check against measurements of hydrogen in metals met our marks for the heats of solution, solubilities and vacancies' binding or dissociation energies."}, {"for": ["He"], "about": "Calculated in VASP, in an ideal crystal, at RPBE's structures, which began from learned potentials' searches. The other methods are single points. A check against measurements of helium in metals had too few cases for a verdict."}, {"for": ["B", "C", "N", "O"], "about": "Calculated in VASP, in an ideal crystal, at RPBE's structures, which began from learned potentials' searches. The other methods are single points. A check against measurements of B, C, N or O in metals missed our marks for the heats of solution."}, {"for": ["F", "P", "S", "Cl", "Ar", "Br", "I"], "about": "Calculated in VASP, in an ideal crystal, at RPBE's structures, which began from learned potentials' searches. The other methods are single points. We found no sound measurement for this sort of guest and host, so these values are unchecked."}], "members": [{"member": "H", "RPBE": 0.24, "r²SCAN": 0.32, "PBEsol": 0.27}, {"member": "He", "RPBE": 2.72, "r²SCAN": 2.79, "PBEsol": 2.72}, {"member": "B", "RPBE": 0.71, "r²SCAN": 1.1, "PBEsol": 1.19}, {"member": "C", "RPBE": 0.12, "r²SCAN": 0.18, "PBEsol": 0.12}, {"member": "N", "RPBE": 0.39, "r²SCAN": 0.51, "PBEsol": 0.39}, {"member": "O", "RPBE": 1.2, "r²SCAN": 1.49, "PBEsol": 1.29}, {"member": "F", "RPBE": 2.42, "r²SCAN": 2.39, "PBEsol": 2.79}, {"member": "P", "RPBE": 3.27, "r²SCAN": 4.02, "PBEsol": 4.2}, {"member": "S", "RPBE": 2.6, "r²SCAN": 3.4, "PBEsol": 3.26}, {"member": "Cl", "RPBE": 3.51, "r²SCAN": 4.18, "PBEsol": 3.87}, {"member": "Ar", "note": "Its own record lists a doubt.", "RPBE": 5.05, "r²SCAN": 5.4, "PBEsol": 5.53}, {"member": "Br", "note": "Its own record lists a doubt.", "RPBE": 4.84, "r²SCAN": 5.61, "PBEsol": 5.56}, {"member": "I", "note": "In the lowest interstitial at least one of the host's atoms has left its own site, which may take a high barrier. The values assume that such an atom stays near, though it may go off altogether and leave the guest with a vacancy. By the quicker settings, the guest in the undisturbed crystal lies about 0.8 eV higher, and would have a higher solution energy, a stronger binding to vacancies and perhaps a lower barrier, by up to that much. Its own record lists a doubt.", "RPBE": 5.42, "r²SCAN": 6.27, "PBEsol": 6.25}], "agreement": {"margin": 0.03, "all methods": {"on_each_member's_sign": {"agree": 13, "disagree": 0}, "on_each_pair's_order": {"agree": 74, "disagree": 4}}, "r²SCAN against RPBE": {"on_each_member's_sign": {"agree": 13, "disagree": 0}, "on_each_pair's_order": {"agree": 76, "disagree": 2}, "mean_difference": 0.398, "mean_absolute_difference_as_percent_of_the_mean_size": 16.1, "mean_absolute_difference_in_changes_between_members_as_percent_of_their_mean_size": 17.3}, "PBEsol against RPBE": {"on_each_member's_sign": {"agree": 13, "disagree": 0}, "on_each_pair's_order": {"agree": 74, "disagree": 3, "too_close_to_tell": 1}, "mean_difference": 0.381, "mean_absolute_difference_as_percent_of_the_mean_size": 15.2, "mean_absolute_difference_in_changes_between_members_as_percent_of_their_mean_size": 17.8}}}]}